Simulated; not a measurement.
{"formula": "Na2TlAlF6", "space_group": "R3", "property": "relaxed structure and formation energy", "method": {"name": "r²SCAN", "program": "our DFT code", "known_error": "On oxides and halides in our tests, it missed measured formation enthalpies by 0.07 eV per atom and volumes by 1% on average. Its competing phases and elements may have used any of our builds. Put on one zero, their energies agreed within 0.13 meV per atom in nine of ten, but about one magnetic run in fifty ended in another state."}, "notes": ["A learned potential took the relaxation's first steps, and DFT finished it. No distortion of lower symmetry was looked for, except any that an order of spins or orbitals brings, so the crystal may be unstable against one.", "The values with spin–orbit coupling rest on a further run, with no atom moved. All the others leave it out. In our tests on six compounds, our DFT code and VASP differed by 0.01 eV per atom on average in the coupling's effect on the formation energy.", "The hull is built from a list of measured and predicted phases of these elements, in the same method. Most of those were relaxed by a learned potential and then loosely by DFT, which in a few left the potential's cell as it was.", "Without spin–orbit coupling, which lowers free atoms of Tl, Pb, Bi and Po, the cohesive energy is too high.", "A label such as Na1 counts that element's sites, in the structure's order.", "The formation energy is relative to bcc Na, hcp Tl, fcc Al and F₂ molecules.", "Without spin–orbit coupling, the gap in r²SCAN of a halide of Tl or Pb is typically about 10% too narrow.", "With spin–orbit coupling a gap in r²SCAN is usually too narrow, so it needn't be nearer the real one than the gap without."], "values": {"formation_energy_eV_per_atom": -3.13, "energy_above_hull_meV_per_atom": 64, "cohesive_energy_eV_per_atom": 4.44, "band_gap_eV": 5.31, "gap_is_direct": false, "least_direct_gap_eV": 5.41, "density_g_per_cm3": 4.53, "volume_Å3_per_atom": 14.35, "magnetic_order": "none", "formation_energy_with_spin_orbit_eV_per_atom": -3.111, "band_gap_with_spin_orbit_eV": 5.07, "least_direct_gap_with_spin_orbit_eV": 5.17, "dimensions_of_bonding": 3, "is_polar": true, "nearest_neighbours_Å": {"Al–F": 1.8, "Na–F": 2.22, "Tl–F": 2.55}, "neighbours": {"Na1": "6 F (3 at 2.22 and 3 at 2.44 Å) and 1 Tl at 3.24 Å", "Na2": "6 F (3 at 2.26 and 3 at 2.44 Å)", "Tl": "3 F at 2.55 Å and 1 Na at 3.24 Å [TlF₃, with angles of 109°]", "Al": "6 F (3 at 1.80 and 3 at 1.84 Å) [AlF₆ octahedron, angles 86 to 95°]", "F1": "1 Al at 1.84 Å, 2 Na at 2.22 and 2.44 Å and 1 Tl at 2.55 Å", "F2": "1 Al at 1.80 Å and 2 Na at 2.26 and 2.44 Å"}, "shortest_distances_of_other_pairs_Å": {"Na–Al": 3.11, "Tl–Al": 3.83, "Na–Na": 3.91}, "lowest_mixture_of_other_formulas": [{"formula": "Na3AlF6", "space_group": "P2_1/c", "share_of_atoms": 0.5, "formation_energy_eV_per_atom": -3.403, "structure_is_from": "the Materials Project"}, {"formula": "NaTl2AlF6", "space_group": "Fm-3m", "share_of_atoms": 0.5, "formation_energy_eV_per_atom": -2.986, "structure_is_from": "Alexandria"}], "energy_above_that_mixture_meV_per_atom": 64}, "structure": {"cell": {"a": 5.646, "c": 15.588}, "sites": [["Na", "3a", 0, 0, 0], ["Na", "3a", 0, 0, 0.4713], ["Tl", "3a", 0, 0, 0.2081], ["Al", "3a", 0, 0, 0.6708], ["F", "9b", 0.0627, 0.7818, 0.5976], ["F", "9b", 0.0812, 0.3802, 0.3987]], "relaxed_in": "r²SCAN", "before_relaxation": {"source": "a calculated one from the Alexandria database", "space_group": "R3", "cell": {"a": 5.769, "c": 15.818}, "sites": [["Na", "3a", 0, 0, 0], ["Na", "3a", 0, 0, 0.4745], ["Tl", "3a", 0, 0, 0.2092], ["Al", "3a", 0, 0, 0.6777], ["F", "9b", 0.0491, 0.7744, 0.6046], ["F", "9b", 0.0778, 0.3868, 0.4057]]}}, "notes_on_the_results": {"notes": ["Through its 6 F, Na1 shares edges with 3 Al, and corners with 6 Na (Na–F–Na 112 to 147°) and 3 Tl. Through its 6 F, Na2 shares a face with 1 Al, and corners with 6 Na (Na–F–Na 112 to 147°), 3 Tl and 3 Al. Through its 3 F, Tl shares corners with 6 Na and 3 Al. Through its 6 F, Al shares a face with 1 Na, edges with 3 Na, and corners with 3 Na and 3 Tl.", "Another structure of this formula, one from the Materials Project in space group Fm-3m, lies 190 meV per atom above the crystal.", "No moments survive from a start with parallel spins.", "The band gap is indirect, from the zone-boundary point k = (0.5, 0, 0.5) to the zone-boundary point k = (0, 0, 1.5). The least direct gap lies at the zone-boundary point k = (0, 0, 1.5). Here k is in the reciprocal axes of the conventional cell."]}, "run_times": {"relaxation_and_ground_state": ["The learned potential PET-MAD, first guess at the structure, which DFT may not use (10 atoms): 17 s on 4 vCPUs (AMD EPYC).", "Our DFT code, r²SCAN single point, 3 runs (10 atoms): from 9 s (50 k-points) to 25 s (320 k-points) on 4 vCPUs (Intel Xeon), summing to 46 s.", "Our DFT code, r²SCAN relaxation (10 atoms, 4×4×4 k-mesh, 6 steps): 16 s on 4 vCPUs (Intel Xeon).", "Our DFT code, r²SCAN single point with band energies, 2 runs (10 atoms, 4×4×4 k-mesh): 18 s (bands at 52 k-points) and 22 s (bands at 90 k-points) on 4 vCPUs (Intel Xeon).", "Our DFT code, r²SCAN+SOC single point with band energies (10 atoms, 50 k-points, bands at 10 k-points): 21 s on 4 vCPUs (Intel Xeon).", "Our DFT code, r²SCAN+SOC single point with band energies (10 atoms, 50 k-points, with a search for the band edges over many further k-points): 12 s on 16 vCPUs (Intel Xeon).", "Together these used 13 vCPU-minutes."]}}